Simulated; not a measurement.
{"material": "ZrO2 with N on 3.12% of the anion sites and compensating vacancies on 1.56% of the O sites, as a (111) film at 0% biaxial strain", "wanted": "its permittivity, stiffness and piezoelectric constants", "series": ["Fluorite oxides with 2 N on anion sites and 1 anion vacancy, in a cell of 32 formula units, as a (111) film at 0% strain: the host changes", "ZrO2 with 2 N on anion sites and 1 anion vacancy, in a cell of 32 formula units, as a (111) film: the strain changes"], "method": "Plane-wave PAW DFT in our DFT code, at 0 K, in a neutral periodic cell of 32 formula units, Zr32O61N2, with a smooth cutoff centred at 570 eV (510 in HSE06). Structures were searched with the learned potential PET-MAD, and relaxed on the forces of r²SCAN+rVV10. Vacancies and guest anions are on the lowest sites that a search of each stress-free phase found. The search for the tetragonal phase leans against forms in which Hf and Zr lose their eighth bond, so such a form can lie lower. The film is a bulk cell with no surfaces, whose plane is held at this strain from the same composition's stress-free polar phase (positive is tensile). It can stretch and shear out of that plane. The other phases are clamped to that plane, each in the lowest of the orientations that fit it best. One that wasn't found may last in an orientation that fits less well. Values in r²SCAN, PBEsol and LDA are each relaxed again in that functional, on its own lattice. Gaps are between the last filled and the first empty level on four k-points that include Γ, after a search for lower electronic states, and HSE06's are on the r²SCAN+rVV10 structures. Optical permittivities and Born charges are by perturbation theory, on k-points that our DFT code refines. The ions' harmonic response, the stiffness and the Berry phases are by finite differences on the k-point (¼, ¼, ¼).", "definitions": "Permittivities are relative and at fixed strain, stiffnesses are at fixed field, and piezoelectric constants are the proper ones. All are those of one domain, with no part from moving walls, hopping defects or a change of phase. Axes 1, 2 and 3 are x, y and z, which lie along or near each cell's a, b and c. In the polar phase a is the long axis, and c points along the polarisation as counted from the fluorite structure. The tetragonal phase has a cell like the fluorite's, and its fourfold axis is that of its largest shift, which is usually a. d33f is along the normal of the film, with the plane across it clamped. A mean is a third of the trace. Stiffnesses are the slopes of the stress in the strained state, and C13 is that of σ3. The effective polar frequency is that at which one vibration with all the Born charges' strength would give the ions' part of the permittivity. The shifts are means along axis 3, for a field or a strain along it, and linearity is tested only there. Coordinations are Hoppe's effective ones.", "known_errors": ["Mean errors of r²SCAN+rVV10 against measurements at room temperature, with marks that were set beforehand: monoclinic and polar fluorites' static permittivity, 17% on 4 values (mark 25%); bulk yttria-stabilised zirconia's static permittivity, 21% on 4 values (mark 20%) and 44% on 1 change with doping, which misses; doped tetragonal and cubic films' static permittivity, 41% on 6 values (mark 25%), which misses; yttria-stabilised zirconia's optical permittivity, 9% on 1 value (mark 10%).", "For HfO2 and its alloys alone, the sizes were off by these amounts: static permittivity −31 to +145% (8 values).", "For ZrO2 and its alloys alone, the sizes were off by these amounts: static permittivity −11 to +27% (6 values); optical permittivity +9% (1 value).", "Laboratories differ by up to about half on these permittivities. Stiffnesses, piezoelectric constants, strained films and uncompensated vacancies weren't checked against measurements.", "Against denser k-meshes, in one or two doped cells, the semilocal permittivities, stiffnesses and e33 moved by 0.2% at most, and the shears' e by under 2%, but the one k-point splits tetragonal HfO2's two equal principal values by up to 6%.", "In 16 polar cells VASP, along our DFT code's patterns of shifts, differed on average by 2.9% in the ions' part of ε33, 3.7% in e33 and 0.6% in C33.", "In 3 doped hafnias, the standard deviation between two or three quasi-random arrangements was 0 to 2% in the monoclinic phase's mean static permittivity, 1 to 5% in the polar one's, 18 to 39% in the tetragonal one's and 7 to 43% in e33.", "In 5 doped zirconias, the standard deviation between two or three quasi-random arrangements was 0 to 1% in the monoclinic phase's mean static permittivity, 1 to 10% in the polar one's, 2 to 7% in the tetragonal one's and 3 to 32% in e33."], "phases": {"polar orthorhombic (Pca2₁)": {"mean_static_permittivity": {"r²SCAN+rVV10": 25.0, "r²SCAN": 25.8, "PBEsol": 26.3, "LDA": 24.6}, "static_permittivity_normal_to_the_film": {"r²SCAN+rVV10": 25.5, "r²SCAN": 26.3, "PBEsol": 26.8, "LDA": 25.0}, "static_permittivity_11_22_33": {"r²SCAN+rVV10": [21.5, 26.1, 27.4], "r²SCAN": [22.1, 27.1, 28.1], "PBEsol": [22.8, 28.0, 28.1], "LDA": [21.4, 26.1, 26.4]}, "mean_optical_permittivity": {"r²SCAN+rVV10": 5.14, "r²SCAN": 5.12, "PBEsol": 5.61, "LDA": 5.59}, "e33_C_per_m2": {"r²SCAN+rVV10": -1.3, "r²SCAN": -1.13, "PBEsol": -1.23, "LDA": -1.43}, "e31_C_per_m2": {"r²SCAN+rVV10": -1.34, "r²SCAN": -1.59, "PBEsol": -1.25, "LDA": -0.88}, "e32_C_per_m2": {"r²SCAN+rVV10": -1.64, "r²SCAN": -1.63, "PBEsol": -1.54, "LDA": -1.48}, "e15_C_per_m2": {"r²SCAN+rVV10": -0.18, "r²SCAN": -0.23, "PBEsol": -0.19, "LDA": -0.12}, "e24_C_per_m2": {"r²SCAN+rVV10": 0.7, "r²SCAN": 0.7, "PBEsol": 0.74, "LDA": 0.75}, "d33f_pm_per_V": {"r²SCAN+rVV10": -1.79, "r²SCAN": -1.98, "PBEsol": -1.63, "LDA": -1.29}, "C11_C22_C33_GPa": {"r²SCAN+rVV10": [375, 387, 387], "r²SCAN": [356, 386, 389], "PBEsol": [364, 374, 374], "LDA": [397, 393, 388]}, "C23_C13_C12_GPa": {"r²SCAN+rVV10": [131, 115, 148], "r²SCAN": [130, 107, 138], "PBEsol": [130, 116, 146], "LDA": [139, 132, 165]}, "C44_C55_C66_GPa": {"r²SCAN+rVV10": [82, 84, 115], "r²SCAN": [81, 79, 111], "PBEsol": [77, 79, 110], "LDA": [81, 87, 119]}, "gap_eV": {"r²SCAN+rVV10": 3.67, "r²SCAN": 3.72, "PBEsol": 3.3, "LDA": 3.27, "HSE06": 4.64}, "lattice_constants_A": {"r²SCAN+rVV10": [5.266, 5.072, 5.097], "r²SCAN": [5.281, 5.083, 5.111], "PBEsol": [5.251, 5.062, 5.084], "LDA": [5.208, 5.028, 5.045]}, "what_explains_them_in_r²SCAN+rVV10": {"volume_per_cation_site_A3": 34.04, "density_g_per_cm3": 5.98, "by_element": {"Zr": {"coordination": 6.7, "bond_A": 2.147, "bader_charge_e": 2.67, "mean_born_charge_e": 5.33, "shift_against_O_pm_per_MV_per_cm": 0.93, "shift_against_O_pm_per_percent_of_strain": -1.04}, "O": {"coordination": 3.4, "bond_A": 2.146, "bader_charge_e": -1.35, "mean_born_charge_e": -2.69}, "N": {"coordination": 3.8, "bond_A": 2.138, "bader_charge_e": -1.69, "mean_born_charge_e": -3.19, "shift_against_O_pm_per_MV_per_cm": 0.51, "shift_against_O_pm_per_percent_of_strain": -0.87}}, "mean_stress_in_the_plane_GPa": 0.2, "anions'_mean_polar_shift_A": 0.273, "vacancies'_and_guest_anions'_sites": [{"what": "N", "bonded_sites": ["Zr", "Zr", "Zr", "Zr"], "nearest_vacancy_A": 4.2}, {"what": "N", "bonded_sites": ["Zr", "Zr", "Zr", "Zr"], "nearest_vacancy_A": 2.5}, {"what": "anion vacancy", "bonded_sites": ["Zr", "Zr", "Zr"]}], "effective_polar_frequency_per_cm": 307, "ions'_part_of_the_permittivity_33": {"linear": 22.3, "between fields of ±1 MV/cm": 22.3}, "with_the_ions_clamped": {"e33_C_per_m2": 0.62, "C33_GPa": 426}, "ions'_part_of_e33_C_per_m2": {"linear": -1.92, "between strains of ±0.5%": -1.92}}}, "tetragonal (P4₂/nmc)": {"orientation": "It has its fourfold axis at about 55° to the film's normal.", "mean_static_permittivity": {"r²SCAN+rVV10": 43.5, "r²SCAN": 49.2, "PBEsol": 46.3, "LDA": 38.3}, "static_permittivity_normal_to_the_film": {"r²SCAN+rVV10": 43.1, "r²SCAN": 48.7, "PBEsol": 45.4, "LDA": 37.4}, "static_permittivity's_principal_values": {"r²SCAN+rVV10": [19.8, 54.7, 56.1], "r²SCAN": [19.7, 62.8, 64.9], "PBEsol": [21.3, 58.2, 59.3], "LDA": [21.6, 46.0, 47.3]}, "mean_optical_permittivity": {"r²SCAN+rVV10": 5.21, "r²SCAN": 5.18, "PBEsol": 5.69, "LDA": 5.7}, "gap_eV": {"r²SCAN+rVV10": 3.98, "r²SCAN": 4.01, "PBEsol": 3.48, "LDA": 3.4, "HSE06": 4.98}, "lattice_constants_A": {"r²SCAN+rVV10": [5.189, 5.094, 5.092], "r²SCAN": [5.209, 5.105, 5.103], "PBEsol": [5.168, 5.082, 5.079], "LDA": [5.112, 5.044, 5.043]}, "share_of_Hf_and_Zr_with_eight_bonds_of_those_that_vacancies_allow": {"r²SCAN+rVV10": 0.93, "r²SCAN": 0.93, "PBEsol": 0.93, "LDA": 0.96}, "what_explains_them_in_r²SCAN+rVV10": {"angles_deg": [89.8, 91.0, 90.6], "volume_per_cation_site_A3": 33.64, "density_g_per_cm3": 6.052, "by_element": {"Zr": {"coordination": 6.7, "bond_A": 2.159, "bader_charge_e": 2.68, "mean_born_charge_e": 5.42, "shift_against_O_pm_per_MV_per_cm": 1.98}, "O": {"coordination": 3.4, "bond_A": 2.158, "bader_charge_e": -1.35, "mean_born_charge_e": -2.73}, "N": {"coordination": 3.8, "bond_A": 2.167, "bader_charge_e": -1.74, "mean_born_charge_e": -3.36, "shift_against_O_pm_per_MV_per_cm": 0.91}}, "mean_stress_in_the_plane_GPa": 0.8, "anions'_mean_tetragonal_shift_along_a_b_c_A": [0.25, 0.0, 0.0], "vacancies'_and_guest_anions'_sites": [{"what": "N", "bonded_sites": ["Zr", "Zr", "Zr", "Zr"], "nearest_vacancy_A": 2.6}, {"what": "anion vacancy", "bonded_sites": ["Zr", "Zr", "Zr", "Zr"]}, {"what": "N", "bonded_sites": ["Zr", "Zr", "Zr", "Zr"], "nearest_vacancy_A": 2.6}], "effective_polar_frequency_per_cm": 224, "ions'_part_of_the_permittivity_33": {"linear": 49.4, "between fields of ±1 MV/cm": 49.4}}}, "monoclinic (P2₁/c)": {"orientation": "It has its long axis (when stress-free) at about 55° to the film's normal, its twofold axis at about 55° to the film's normal and the normal within its acute angle.", "mean_static_permittivity": {"r²SCAN+rVV10": 27.2, "r²SCAN": 26.9, "PBEsol": 26.7}, "static_permittivity_normal_to_the_film": {"r²SCAN+rVV10": 25.4, "r²SCAN": 24.9, "PBEsol": 25.2}, "static_permittivity's_principal_values": {"r²SCAN+rVV10": [18.0, 26.3, 37.4], "r²SCAN": [18.1, 26.5, 36.0], "PBEsol": [18.8, 26.5, 34.9]}, "mean_optical_permittivity": {"r²SCAN+rVV10": 4.97, "r²SCAN": 4.94, "PBEsol": 5.41}, "gap_eV": {"r²SCAN+rVV10": 3.68, "r²SCAN": 3.71, "PBEsol": 3.3, "HSE06": 4.66}, "lattice_constants_A": {"r²SCAN+rVV10": [5.101, 5.19, 5.394], "r²SCAN": [5.112, 5.204, 5.421], "PBEsol": [5.091, 5.183, 5.388]}, "no_value": {"LDA": "It relaxed to a structure nearer to the tetragonal phase. It ended 0.11 Å rms from the pure tetragonal phase, with 0 atoms over 0.7 Å from its sites, and 7% of the way to the antipolar phase."}, "what_explains_them_in_r²SCAN+rVV10": {"angles_deg": [85.5, 88.6, 90.5], "volume_per_cation_site_A3": 35.58, "density_g_per_cm3": 5.722, "by_element": {"Zr": {"coordination": 6.2, "bond_A": 2.134, "bader_charge_e": 2.67, "mean_born_charge_e": 5.33, "shift_against_O_pm_per_MV_per_cm": 0.56}, "N": {"coordination": 3.6, "bond_A": 2.146, "bader_charge_e": -1.71, "mean_born_charge_e": -3.25, "shift_against_O_pm_per_MV_per_cm": 0.09}, "O": {"coordination": 3.2, "bond_A": 2.136, "bader_charge_e": -1.35, "mean_born_charge_e": -2.69}}, "mean_stress_in_the_plane_GPa": 3.3, "vacancies'_and_guest_anions'_sites": [{"what": "N", "bonded_sites": ["Zr", "Zr", "Zr", "Zr"], "nearest_vacancy_A": 4.0}, {"what": "N", "bonded_sites": ["Zr", "Zr", "Zr", "Zr"], "nearest_vacancy_A": 2.6}, {"what": "anion vacancy", "bonded_sites": ["Zr", "Zr", "Zr"]}], "effective_polar_frequency_per_cm": 287, "ions'_part_of_the_permittivity_33": {"linear": 13.9, "between fields of ±1 MV/cm": 13.9}}}}, "r²SCAN+rVV10_structure_of_the_polar_phase": {"cell_A": [[10.533, 0.016, -0.01], [0.0, 10.145, -0.01], [0.0, 0.016, 10.195]], "fractional_positions": {"Zr": "0.9858 0.9930 0.9997; 0.9731 0.9713 0.4862; 0.0153 0.7565 0.7506; 0.0129 0.7566 0.2492; 0.9825 0.4946 0.0054; 0.9882 0.4835 0.5036; 0.0114 0.2696 0.7651; 0.0163 0.2597 0.2509; 0.7676 0.9923 0.7509; 0.7660 0.9895 0.2497; 0.7347 0.7598 0.9997; 0.7351 0.7581 0.5010; 0.7639 0.4935 0.7492; 0.7672 0.4915 0.2534; 0.7337 0.2584 0.0022; 0.7353 0.2571 0.5022; 0.4843 0.9915 0.0006; 0.4831 0.9905 0.5009; 0.5142 0.7591 0.7516; 0.5155 0.7591 0.2492; 0.4837 0.4937 0.9969; 0.4893 0.4959 0.4983; 0.5158 0.2586 0.7507; 0.5181 0.2592 0.2493; 0.2628 0.9921 0.7518; 0.2637 0.9911 0.2514; 0.2342 0.7587 0.9983; 0.2334 0.7582 0.4999; 0.2603 0.4864 0.7421; 0.2658 0.4959 0.2473; 0.2364 0.2592 0.0004; 0.2504 0.2658 0.4923", "O": "0.8655 0.8579 0.8743; 0.8789 0.8513 0.6279; 0.8849 0.8572 0.1205; 0.9322 0.5907 0.8220; 0.8173 0.5873 0.5689; 0.9373 0.5837 0.3161; 0.8159 0.5924 0.0727; 0.8640 0.3605 0.8796; 0.8808 0.3542 0.6303; 0.8692 0.3533 0.3791; 0.8837 0.3562 0.1273; 0.9343 0.0915 0.8209; 0.8359 0.0973 0.5750; 0.9305 0.0941 0.3222; 0.8183 0.0919 0.0696; 0.6155 0.8954 0.8748; 0.6336 0.8973 0.6244; 0.6115 0.8938 0.3746; 0.6342 0.8933 0.1241; 0.6827 0.6611 0.8196; 0.5644 0.6616 0.5725; 0.6810 0.6568 0.3211; 0.5656 0.6608 0.0675; 0.6145 0.3937 0.8743; 0.6354 0.3935 0.6242; 0.6189 0.3929 0.3752; 0.6349 0.3945 0.1250; 0.6836 0.1604 0.8208; 0.5691 0.1568 0.5726; 0.6816 0.1576 0.3236; 0.5677 0.1584 0.0722; 0.3657 0.8574 0.8752; 0.3813 0.8566 0.6249; 0.3646 0.8582 0.3750; 0.3837 0.8578 0.1250; 0.4319 0.5902 0.8172; 0.3142 0.5871 0.5644; 0.4339 0.5932 0.3189; 0.3165 0.5917 0.0685; 0.3628 0.3558 0.8698; 0.3919 0.3595 0.6205; 0.3716 0.3620 0.3689; 0.3856 0.3570 0.1211; 0.4307 0.0922 0.8228; 0.3083 0.0933 0.5756; 0.4273 0.0972 0.3270; 0.3176 0.0931 0.0753; 0.1153 0.8914 0.8735; 0.1283 0.8986 0.6218; 0.1182 0.8906 0.3711; 0.1347 0.8946 0.1229; 0.1843 0.6585 0.8163; 0.0679 0.6560 0.5717; 0.1844 0.6610 0.3190; 0.0672 0.6608 0.0671; 0.1150 0.3983 0.8794; 0.1214 0.3958 0.3700; 0.1353 0.3934 0.1243; 0.1768 0.1562 0.8245; 0.1738 0.1524 0.3369; 0.0686 0.1598 0.0745", "N": "0.8658 0.8523 0.3735; 0.1295 0.3619 0.6217"}}, "notes_on_the_results": {"doubts": ["In every method the monoclinic cell lies 32 to 38% of the way from the pure phase to the tetragonal phase, so its permittivity can be far from an undistorted one's."]}, "run_times": ["one phase's search with PET-MAD, and its r²SCAN+rVV10 relaxations in our DFT code, 2 runs (95 atoms): 1,116 to 1,237 s each on 4 vCPUs (AMD EPYC).", "one phase's search with PET-MAD, and its r²SCAN+rVV10 relaxations in our DFT code, 4 runs (95 atoms): 667 to 2,315 s each on 8 vCPUs (AMD EPYC).", "one phase's r²SCAN+rVV10 relaxations in our DFT code as a clamped film, with starts and steps from PET-MAD, 3 runs (95 atoms): 184 to 823 s each on 8 vCPUs (AMD EPYC, Intel Xeon).", "r²SCAN+rVV10 relaxations and responses to fields and strains, for 3 phases, in our DFT code (95 atoms): 4,254 s on 16 vCPUs (Intel Xeon).", "the phases relaxed again in r²SCAN, in our DFT code, with steps from PET-MAD (95 atoms): 329 s on 8 vCPUs (Intel Xeon).", "r²SCAN relaxations and responses to fields and strains, for 3 phases, in our DFT code (95 atoms): 1,874 s on 16 vCPUs (AMD EPYC).", "the phases relaxed again in PBEsol, in our DFT code, with steps from PET-MAD (95 atoms): 250 s on 8 vCPUs (Intel Xeon).", "PBEsol relaxations and responses to fields and strains, for 3 phases, in our DFT code (95 atoms): 1,943 s on 16 vCPUs (Intel Xeon).", "the phases relaxed again in LDA, in our DFT code, with steps from PET-MAD (95 atoms): 510 s on 8 vCPUs (Intel Xeon).", "LDA relaxations and responses to fields and strains, for 2 phases, in our DFT code (95 atoms): 5,461 s on 16 vCPUs (Intel Xeon).", "HSE06 single points in our DFT code, with a search for lower electronic states (95 atoms): 24 s on one H100."]}